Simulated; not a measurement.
{"formula": "ScTi2ZnC", "space_group": "P4/mmm", "property": "relaxed structure and formation energy", "method": {"name": "r²SCAN", "program": "dft", "known_error": "On alloys and other crystals with few anions or none in our tests, it missed measured formation enthalpies by 0.05 eV per atom and volumes by 1.5% on average. Its competing phases and elements may have used any of our builds. Put on one zero, their energies agreed within 0.13 meV per atom in nine of ten, but about one magnetic run in fifty ended in another state."}, "notes": ["A learned potential took the relaxation's first steps, and DFT finished it. No distortion of lower symmetry was looked for, except any that an order of spins or orbitals brings, so the crystal may be unstable against one.", "The hull is built from a list of measured and predicted phases of these elements, in the same method. Most of those were relaxed by a learned potential and then loosely by DFT, which in a few left the potential's cell as it was.", "In our tests the cohesive energies of 22 transition metals missed by 0.4 eV per atom on average, and a compound carries its elements' errors in proportion.", "The states at the Fermi level are averaged over about 0.1 eV.", "Our list of phases has no other structure of this formula, so none was compared."], "values": {"formation_energy_eV_per_atom": -0.527, "energy_above_hull_meV_per_atom": 88, "cohesive_energy_eV_per_atom": 5.02, "band_gap_eV": 0.0, "states_at_fermi_level_per_eV_per_atom": 0.45, "unenhanced_sommerfeld_coefficient_mJ_per_K2_per_mol_of_atoms": 1.05, "density_g_per_cm3": 4.69, "volume_Å3_per_atom": 15.43, "magnetic_order": "none", "dimensions_of_bonding": 3, "is_polar": false, "nearest_neighbours_Å": {"Ti–C": 2.09, "Sc–C": 2.2, "Sc–Zn": 2.96}, "neighbours": {"Sc": "2 C at 2.20 Å (180° apart), 4 Zn at 2.96 Å and 8 Ti at 3.04 Å", "Ti": "2 C at 2.09 Å (180° apart), 4 Ti at 2.96 Å, 4 Sc at 3.04 Å and 4 Zn at 3.04 Å", "Zn": "4 Sc at 2.96 Å and 8 Ti at 3.04 Å [cuboctahedron]", "C": "4 Ti at 2.09 Å and 2 Sc at 2.20 Å [CTi₄Sc₂ octahedron]"}, "lowest_mixture_of_other_formulas": [{"formula": "Ti3C2", "space_group": "Fddd", "share_of_atoms": 0.5, "formation_energy_eV_per_atom": -0.903, "structure_is_from": "Alexandria"}, {"formula": "ScZn", "space_group": "Pm-3m", "share_of_atoms": 0.4, "formation_energy_eV_per_atom": -0.407, "structure_is_from": "the Materials Project"}, {"formula": "Ti", "share_of_atoms": 0.1}], "energy_above_that_mixture_meV_per_atom": 88}, "structure": {"cell": {"a": 4.185, "c": 4.404}, "sites": [["Sc", "1a", 0, 0, 0], ["Ti", "2e", 0, 0.5, 0.5], ["Zn", "1c", 0.5, 0.5, 0], ["C", "1b", 0, 0, 0.5]], "relaxed_in": "r²SCAN", "before_relaxation": {"source": "a calculated one from the Alexandria database", "space_group": "P4/mmm", "cell": {"a": 4.206, "c": 4.423}, "sites": [["Sc", "1a", 0, 0, 0], ["Ti", "2e", 0, 0.5, 0.5], ["Zn", "1c", 0.5, 0.5, 0], ["C", "1b", 0, 0, 0.5]]}}, "notes_on_the_results": {"notes": ["The formation energy is relative to hcp Sc (ferromagnetic in r²SCAN, unlike the real metal; the moments lower that metal by about 40 meV per Sc atom), ω-Ti (lower in r²SCAN than its usual form), hcp Zn and graphite.", "No lower state came from starting with parallel or opposed spins."]}, "run_times": {"relaxation_and_ground_state": ["The learned potential PET-MAD, first guess at the structure, which DFT may not use (5 atoms): 10 s on 4 vCPUs (AMD EPYC).", "r²SCAN single point, 12 runs: from 6 s (5 atoms, 392 k-points, light settings) to 36 s (10 atoms, 200 k-points, spin-polarised, light settings) on 4 vCPUs (Intel Xeon), summing to 3.0 min.", "r²SCAN relaxation (5 atoms, 490 k-points, 5 steps): 13 s on 4 vCPUs (Intel Xeon).", "r²SCAN single point with band energies (5 atoms, 588 k-points, bands at 250 k-points): 12 s on 4 vCPUs (Intel Xeon).", "Together these used 14 vCPU-minutes."]}}